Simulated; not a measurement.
{"series": "Guests as interstitials at the coincidence interface of Si-terminated NiSi2(111) with O-terminated α-quartz SiO2(0001)", "what_changes": "the guest", "about": "These values are gathered from the members' own records, and the series may have further members that aren't given here. A pair of members is compared in the methods that have both. The methods disagree on it if two put it in opposite orders, each by more than any stated margin, and it's otherwise too close to tell if one is within that margin. Signs are counted likewise. A percentage is null where the mean size is within the margin. Agreement between methods doesn't show that they're right.", "quantities": [{"quantity": "segregation energy, in eV: the guest's lowest form at the interface less its lowest in the bulk, so negative where it's bound", "methods_and_checks": ["r²SCAN relaxations, from a learned potential's search, with the other methods as single points on those structures, scaled to their own lattices. They're at 0 K, with one guest in a small periodic cell. A guest is kept to its named sort of site, in the bulk too, though it may prefer another. In our tests on 6 cases at interfaces, twice the area moved the lowest segregation energy by 0.04 eV on average (8% of the mean size, and at most 0.11 eV), and the change in the work of separation by 0.07 eV on average (8% of the mean size, and at most 0.18 eV). Harder searches on other potentials found a form over 0.05 eV lower, in the bulk or at the interface, in none of 20 random cases, and on the faces in 4 of 20. None of those tests had a compound wire or SiO2. An added guest in a conducting compound has many forms. Too few measurements could be compared to pass or fail our segregation energies at interfaces. Against the only one, a loosely measured enthalpy at Al's interface with Al₂O₃, r²SCAN bound the guest too weakly, by 57% of the measured size."], "members": [{"member": "H as an interstitial", "r²SCAN": -2.06, "PBEsol": -1.65, "RPBE": -1.81}, {"member": "B as an interstitial", "note": "A form that counts at the interface moves three or more of the host's atoms by over 0.6 Å in this narrow cell, so its energy may depend on the coverage. ", "r²SCAN": -3.02, "PBEsol": -2.99, "RPBE": -2.56}, {"member": "C as an interstitial", "r²SCAN": -2.25, "PBEsol": -2.06, "RPBE": -2.0}, {"member": "N as an interstitial", "r²SCAN": -2.7, "PBEsol": -2.53, "RPBE": -2.33}, {"member": "O as an interstitial", "note": "A form that counts at the interface moves three or more of the host's atoms by over 0.6 Å in this narrow cell, so its energy may depend on the coverage. ", "r²SCAN": -3.68, "PBEsol": -3.37, "RPBE": -3.36}, {"member": "F as an interstitial", "r²SCAN": -4.17, "PBEsol": -3.46, "RPBE": -3.8}], "agreement": {"margin": 0.05, "all methods": {"on_each_member's_sign": {"agree": 6, "disagree": 0}, "on_each_pair's_order": {"agree": 15, "disagree": 0}}, "PBEsol against r²SCAN": {"on_each_member's_sign": {"agree": 6, "disagree": 0}, "on_each_pair's_order": {"agree": 15, "disagree": 0}, "mean_difference": 0.303, "mean_absolute_difference_as_percent_of_the_mean_size": 10.2, "mean_absolute_difference_in_changes_between_members_as_percent_of_their_mean_size": 28.0}, "RPBE against r²SCAN": {"on_each_member's_sign": {"agree": 6, "disagree": 0}, "on_each_pair's_order": {"agree": 15, "disagree": 0}, "mean_difference": 0.337, "mean_absolute_difference_as_percent_of_the_mean_size": 11.3, "mean_absolute_difference_in_changes_between_members_as_percent_of_their_mean_size": 9.6}}}, {"quantity": "change in the ideal work of separation, in eV for each guest, when the interface is parted into two free faces, with the guest on the face of the wire", "methods_and_checks": ["r²SCAN relaxations, from a learned potential's search, with the other methods as single points on those structures, scaled to their own lattices. They're at 0 K, with one guest in a small periodic cell. A guest is kept to its named sort of site, in the bulk too, though it may prefer another. In our tests on 6 cases at interfaces, twice the area moved the lowest segregation energy by 0.04 eV on average (8% of the mean size, and at most 0.11 eV), and the change in the work of separation by 0.07 eV on average (8% of the mean size, and at most 0.18 eV). Harder searches on other potentials found a form over 0.05 eV lower, in the bulk or at the interface, in none of 20 random cases, and on the faces in 4 of 20. None of those tests had a compound wire or SiO2. An added guest in a conducting compound has many forms. This sort missed its lab check, of the sign of a guest's effect on adhesion. With the guest in the lowest form that counted on either face, r²SCAN (in some cases r²SCAN+rVV10) had the right sign in 12 of 13 cases where it lowers a measured adhesion, and in 6 of 11 where it raises one (3 of 11 before we found values on oxides' faces unsound, and stopped counting them). With the guest kept on the wire's face those were 9 of 13 and 9 of 11. Most of the measurements are loose, and a bare face can be far more reactive than a real one."], "members": [{"member": "H as an interstitial", "note": "The clean NiSi2 parts more easily within itself, so this isn't where the joint would break, and its own atoms may also gain by staying on the other face. The bare oxygen-rich face is far more reactive than a real one, and the lowest way of pairing its oxygens wasn't searched for.", "r²SCAN": -0.4, "PBEsol": -0.24, "RPBE": -0.31}, {"member": "B as an interstitial", "note": "A form that counts at the interface moves three or more of the host's atoms by over 0.6 Å in this narrow cell, so its energy may depend on the coverage. A form that counts on the faces moves three or more of the host's atoms by over 0.6 Å in this narrow cell, so its energy may depend on the coverage. The clean NiSi2 parts more easily within itself, so this isn't where the joint would break, and its own atoms may also gain by staying on the other face. The bare oxygen-rich face is far more reactive than a real one, and the lowest way of pairing its oxygens wasn't searched for.", "r²SCAN": -0.77, "PBEsol": -0.42, "RPBE": -0.59}, {"member": "C as an interstitial", "note": "The clean NiSi2 parts more easily within itself, so this isn't where the joint would break, and its own atoms may also gain by staying on the other face. The bare oxygen-rich face is far more reactive than a real one, and the lowest way of pairing its oxygens wasn't searched for.", "r²SCAN": -0.18, "PBEsol": -0.24, "RPBE": -0.15}, {"member": "N as an interstitial", "note": "A form that counts on the faces moves three or more of the host's atoms by over 0.6 Å in this narrow cell, so its energy may depend on the coverage. The clean NiSi2 parts more easily within itself, so this isn't where the joint would break, and its own atoms may also gain by staying on the other face. The bare oxygen-rich face is far more reactive than a real one, and the lowest way of pairing its oxygens wasn't searched for.", "r²SCAN": 0.27, "PBEsol": 0.36, "RPBE": 0.2}, {"member": "O as an interstitial", "note": "A form that counts at the interface moves three or more of the host's atoms by over 0.6 Å in this narrow cell, so its energy may depend on the coverage. The clean NiSi2 parts more easily within itself, so this isn't where the joint would break, and its own atoms may also gain by staying on the other face. The bare oxygen-rich face is far more reactive than a real one, and the lowest way of pairing its oxygens wasn't searched for.", "r²SCAN": 0.99, "PBEsol": 0.77, "RPBE": 0.75}, {"member": "F as an interstitial", "note": "The clean NiSi2 parts more easily within itself, so this isn't where the joint would break, and its own atoms may also gain by staying on the other face. The bare oxygen-rich face is far more reactive than a real one, and the lowest way of pairing its oxygens wasn't searched for.", "r²SCAN": -0.03, "PBEsol": -0.19, "RPBE": -0.11}], "agreement": {"margin": 0.05, "all methods": {"on_each_member's_sign": {"agree": 5, "disagree": 0, "too_close_to_tell": 1}, "on_each_pair's_order": {"agree": 12, "disagree": 0, "too_close_to_tell": 3}}, "PBEsol against r²SCAN": {"on_each_member's_sign": {"agree": 5, "disagree": 0, "too_close_to_tell": 1}, "on_each_pair's_order": {"agree": 12, "disagree": 0, "too_close_to_tell": 3}, "mean_difference": 0.0267, "mean_absolute_difference_as_percent_of_the_mean_size": 39.4, "mean_absolute_difference_in_changes_between_members_as_percent_of_their_mean_size": 36.1}, "RPBE against r²SCAN": {"on_each_member's_sign": {"agree": 5, "disagree": 0, "too_close_to_tell": 1}, "on_each_pair's_order": {"agree": 14, "disagree": 0, "too_close_to_tell": 1}, "mean_difference": -0.015, "mean_absolute_difference_as_percent_of_the_mean_size": 26.1, "mean_absolute_difference_in_changes_between_members_as_percent_of_their_mean_size": 24.7}}}]}